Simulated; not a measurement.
{"formula": "CrCoIr3", "space_group": "P-1", "property": "plasma frequency and Fermi velocity", "method": {"name": "r²SCAN", "program": "The DFT code and BoltzTraP2 26.3.1", "known_error": "In our tests on 28 metals, its plasma frequencies missed the measured ones by 13% in the median and were mostly too high, most of all in the magnets Fe and FeSn, at 1.7 and 2.6 times the measured."}, "notes": ["BoltzTraP2 interpolated the bands from 10082 irreducible k-points. The sums over the Fermi surface are at 300 K, without spin–orbit coupling. The plasma frequency is Drude's, unscreened. All electrons are taken to have one mean free path λ, which isn't calculated. Correlations that make electrons heavier are left out.", "These are the figures of the magnetic order that is given, and can change much with that order.", "The remaining notes are on the crystal's structure and ground state.", "r²SCAN puts the magnetic metals Cr, Fe and Co too low in energy beside many of their compounds, so one that has been made can seem unstable, most of all where that element is among its competing phases.", "r²SCAN can give a metal moments that are too large, or that the real one lacks, and can choose the wrong order."], "values": {"plasma_frequency_eV": 2.24, "rms_fermi_velocity_1e5_m_per_s": 1.9, "resistivity_times_mean_free_path_1e-16_ohm_m2": 20.7, "lowest_plasma_frequency_eV": 2.01, "highest_plasma_frequency_eV": 2.47, "resistivity_times_mean_free_path_along_best_axis_1e-16_ohm_m2": 17.0, "resistivity_times_mean_free_path_along_worst_axis_1e-16_ohm_m2": 25.1}, "structure": {"cell": {"a": 4.62, "b": 5.05, "c": 6.303, "alpha": 103.49, "beta": 110.87, "gamma": 90.62}, "sites": [["Cr", "2i", 0.1884, 0.4508, 0.2053], ["Co", "2i", 0.3818, 0.8563, 0.5964], ["Ir", "2i", 0.0191, 0.957, 0.2034], ["Ir", "2i", 0.2215, 0.3538, 0.5997], ["Ir", "2i", 0.4162, 0.7462, 1.0013]], "relaxed_in": "r²SCAN", "starting_structure": "a calculated one from the Alexandria database"}, "ground_state": {"method": "r²SCAN", "program": "dft", "energy_above_hull_meV_per_atom": 122, "magnetic_order": "antiferromagnetic"}, "notes_on_the_results": {"notes": ["The plasma frequency is 2.47 eV at 17° from [1−11], 2.23 at 13° from [111] and 2.01 at 6° from [10−1], with a root mean square of 2.24. On their own k-mesh, these sums have 0.71 states per eV and atom at the Fermi level.", "The resistivity times λ is 17.0 × 10⁻¹⁶ Ω m² at 18° from [1−11], 21.7 at 26° from [111] and 25.1 at 18° from [10−1], with a harmonic mean of 20.7."]}, "run_times": {"this_property": ["r²SCAN single point with band energies, 52 runs (20 atoms, 384 k-points, spin-polarised): from 1.9 min (bands at 300 k-points) to 7.0 min (bands at 332 k-points) on 16 vCPUs, summing to 3.2 h.", "BoltzTraP2, band interpolation and Boltzmann transport, 3 runs (20 atoms, 24 bands): from 5 s (162 irreducible k-points) to 11 s (1,202 irreducible k-points) on 4 vCPUs (AMD EPYC), summing to 21 s.", "BoltzTraP2, band interpolation and Boltzmann transport, 2 runs (20 atoms, 24 bands): 36 s (3,655 irreducible k-points) and 3.6 min (10,082 irreducible k-points) on 32 vCPUs.", "Together these used 53 vCPU-hours."]}}